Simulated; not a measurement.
{"material": "amorphous B₀.₉Sc₀.₁O₁.₂₉N₀.₁₄ on 4H-SiC", "family": "amorphous insulators on GaN and silicon carbide", "design": {"channel": "4H-SiC", "host": "B", "guest": "Sc", "share": 0.1, "nitrogen": 0.1}, "what": "one periodic stack of amorphous B₀.₉Sc₀.₁O₁.₂₉N₀.₁₄ and 4H-SiC(0001), with two interfaces", "formula": "Sc5B45C120H24N8O75Si120", "method": "Quenched from the melt with the learned potential PET-MAD, and partly relaxed in r²SCAN with the channel's inner planes held. The barriers use this stack's line-up, HSE06 edges for the channel, and dielectric-dependent PBE0 edges for the vibrating glass. The channel is two mirrored halves, whose backs are capped with hydrogen and face each other across a gap.", "check_against_measurements": {"summary": "Barriers for holes were compared with 18 photoemission values from three groups, mostly of simple oxides on GaN. A change of insulator within one group's values was 0.63 eV off, against 1.03 eV for predicting no change, but among the metal oxides alone it was hardly better than predicting no change. Barriers for electrons failed the same check (1.6 eV off, no better than no change), and oxynitrides, the interface's own dipole and the other properties are unchecked.", "properties": {"barrier for holes": {"bar": "missed, with an error in a change of 0.63 eV, where 0.5 was allowed and predicting no change gives 1.03", "least_change_taken_as_resolved": "0.65 eV"}}, "failed": {"barrier for electrons": "an error in a change of 1.63 eV, against a bar of 0.50 and 1.60 for predicting no change"}}, "known_limit": "Against 12 measured cases on GaN and SiC, ten of this method's conduction edges were within about 0.8 eV, as often high as low. MgO's was about 3 eV too low, and that of an oxide of Al and Ti 1.5 eV too high. So a change in the barrier for electrons between insulators was no better than predicting none.", "caveats": ["By our own rule, a cell is partly crystallised if its cations' strongest Bragg peak is over half a perfect crystal's. Glassy ones have 0.15 to 0.4 of it, and some lie between.", "The hybrid's gaps of these glasses can miss those of real films by about 2 eV either way. Silica's is 9.9 eV against a measured 8.9 (Afanas'ev and Stesmans, 2000), and MgO's barriers on GaN are 2.3 eV for holes and 0.1 for electrons, against a measured 1.2 and 2.8 (Supardan and colleagues, 2019)."], "quench_ps": 13.8, "partly_crystallised": false, "strongest_bragg_peak_of_the_cations": 0.181, "barriers_ev": {"electrons": 2.865, "holes": 2.706}, "r2scan_gap_at_one_k_point_ev": 2.798, "largest_force_left_ev_angstrom": 0.087, "structure_from_learned_potential": {"lattice_angstrom": [[9.228, 5.328, 0.0], [-9.228, 5.328, 0.0], [0.0, 0.0, 46.195]], "sites_fractional": [["Si", 0.9907, 0.498, 0.5939], ["Si", 0.1591, 0.8377, 0.5959], ["Si", 0.9934, 0.9925, 0.5942], ["Si", 0.1697, 0.3312, 0.5945], ["Si", 0.3297, 0.6649, 0.5931], ["Si", 0.3325, 0.1729, 0.5947], ["Si", 0.5035, 0.5004, 0.5896], ["Si", 0.6651, 0.831, 0.5902], ["Si", 0.5058, 0.0054, 0.5938], ["Si", 0.669, 0.3409, 0.5915], ["Si", 0.8299, 0.6706, 0.5914], ["Si", 0.8293, 0.1656, 0.5926], ["C", 0.1628, 0.6681, 0.5824], ["C", 0.3335, 0.0025, 0.583], ["C", 0.1626, 0.1632, 0.5807], ["C", 0.3324, 0.5, 0.5799], ["C", 0.4963, 0.8328, 0.5803], ["C", 0.498, 0.3309, 0.5782], ["C", 0.665, 0.667, 0.5766], ["C", 0.8323, 0.0009, 0.5791], ["C", 0.6671, 0.1711, 0.5788], ["C", 0.8341, 0.5053, 0.578], ["C", 0.9989, 0.8331, 0.5784], ["C", 0.0014, 0.3338, 0.5817], ["Si", 0.1653, 0.6673, 0.5396], ["Si", 0.3331, 0.0008, 0.5399], ["Si", 0.1655, 0.1656, 0.5393], ["Si", 0.3328, 0.5, 0.5386], ["Si", 0.499, 0.8331, 0.5387], ["Si", 0.4994, 0.332, 0.5381], ["Si", 0.6668, 0.6667, 0.5372], ["Si", 0.8339, 0.0004, 0.5385], ["Si", 0.6665, 0.1674, 0.5384], ["Si", 0.8338, 0.5014, 0.538], ["Si", 0.0002, 0.8333, 0.5384], ["Si", 0.0004, 0.3332, 0.5394], ["C", 0.1667, 0.5, 0.5252], ["C", 0.3333, 0.8333, 0.5252], ["C", 0.1667, 1.0, 0.5252], ["C", 0.3333, 0.3333, 0.5252], ["C", 0.5, 0.6667, 0.5252], ["C", 0.5, 0.1667, 0.5252], ["C", 0.6667, 0.5, 0.5252], ["C", 0.8333, 0.8333, 0.5252], ["C", 0.6667, 1.0, 0.5252], ["C", 0.8333, 0.3333, 0.5252], ["C", 0.0, 0.6667, 0.5252], ["C", 0.0, 0.1667, 0.5252], ["Si", 0.1667, 0.5, 0.4842], ["Si", 0.3333, 0.8333, 0.4842], ["Si", 0.1667, 1.0, 0.4842], ["Si", 0.3333, 0.3333, 0.4842], ["Si", 0.5, 0.6667, 0.4842], ["Si", 0.5, 0.1667, 0.4842], ["Si", 0.6667, 0.5, 0.4842], ["Si", 0.8333, 0.8333, 0.4842], ["Si", 0.6667, 1.0, 0.4842], ["Si", 0.8333, 0.3333, 0.4842], ["Si", 0.0, 0.6667, 0.4842], ["Si", 0.0, 0.1667, 0.4842], ["C", 0.1667, 0.6667, 0.4706], ["C", 0.3333, 0.0, 0.4706], ["C", 0.1667, 0.1667, 0.4706], ["C", 0.3333, 0.5, 0.4706], ["C", 0.5, 0.8333, 0.4706], ["C", 0.5, 0.3333, 0.4706], ["C", 0.6667, 0.6667, 0.4706], ["C", 0.8333, 0.0, 0.4706], ["C", 0.6667, 0.1667, 0.4706], ["C", 0.8333, 0.5, 0.4706], ["C", 0.0, 0.8333, 0.4706], ["C", 0.0, 0.3333, 0.4706], ["Si", 0.1667, 0.6667, 0.4297], ["Si", 0.3333, 0.0, 0.4297], ["Si", 0.1667, 0.1667, 0.4297], ["Si", 0.3333, 0.5, 0.4297], ["Si", 0.5, 0.8333, 0.4297], ["Si", 0.5, 0.3333, 0.4297], ["Si", 0.6667, 0.6667, 0.4297], ["Si", 0.8333, 0.0, 0.4297], ["Si", 0.6667, 0.1667, 0.4297], ["Si", 0.8333, 0.5, 0.4297], ["Si", 0.0, 0.8333, 0.4297], ["Si", 0.0, 0.3333, 0.4297], ["C", 1.0, 0.5, 0.4162], ["C", 0.1667, 0.8333, 0.4162], ["C", 0.0, 0.0, 0.4162], ["C", 0.1667, 0.3333, 0.4162], ["C", 0.3333, 0.6667, 0.4162], ["C", 0.3333, 0.1667, 0.4162], ["C", 0.5, 0.5, 0.4162], ["C", 0.6667, 0.8333, 0.4162], ["C", 0.5, 1.0, 0.4162], ["C", 0.6667, 0.3333, 0.4162], ["C", 0.8333, 0.6667, 0.4162], ["C", 0.8333, 0.1667, 0.4162], ["Si", 1.0, 0.5, 0.3752], ["Si", 0.1667, 0.8333, 0.3752], ["Si", 0.0, 0.0, 0.3752], ["Si", 0.1667, 0.3333, 0.3752], ["Si", 0.3333, 0.6667, 0.3752], ["Si", 0.3333, 0.1667, 0.3752], ["Si", 0.5, 0.5, 0.3752], ["Si", 0.6667, 0.8333, 0.3752], ["Si", 0.5, 1.0, 0.3752], ["Si", 0.6667, 0.3333, 0.3752], ["Si", 0.8333, 0.6667, 0.3752], ["Si", 0.8333, 0.1667, 0.3752], ["C", 0.1667, 0.6667, 0.3616], ["C", 0.3333, 0.0, 0.3616], ["C", 0.1667, 0.1667, 0.3616], ["C", 0.3333, 0.5, 0.3616], ["C", 0.5, 0.8333, 0.3616], ["C", 0.5, 0.3333, 0.3616], ["C", 0.6667, 0.6667, 0.3616], ["C", 0.8333, 0.0, 0.3616], ["C", 0.6667, 0.1667, 0.3616], ["C", 0.8333, 0.5, 0.3616], ["C", 0.0, 0.8333, 0.3616], ["C", 0.0, 0.3333, 0.3616], ["H", 0.1667, 0.6667, 0.3384], ["H", 0.3333, 0.0, 0.3384], ["H", 0.1667, 0.1667, 0.3384], ["H", 0.3333, 0.5, 0.3384], ["H", 0.5, 0.8333, 0.3384], ["H", 0.5, 0.3333, 0.3384], ["H", 0.6667, 0.6667, 0.3384], ["H", 0.8333, 0.0, 0.3384], ["H", 0.6667, 0.1667, 0.3384], ["H", 0.8333, 0.5, 0.3384], ["H", 0.0, 0.8333, 0.3384], ["H", 0.0, 0.3333, 0.3384], ["Si", 0.0027, 0.5049, 0.0014], ["Si", 0.1629, 0.8254, 0.0014], ["Si", 0.994, 0.9931, 0.9998], ["Si", 0.1573, 0.3287, 0.9989], ["Si", 0.3371, 0.6675, 0.9982], ["Si", 0.3274, 0.1612, 0.0023], ["Si", 0.5006, 0.4961, 0.0], ["Si", 0.6698, 0.8324, 0.9988], ["Si", 0.4939, 0.0035, 0.0], ["Si", 0.6624, 0.3369, 0.9992], ["Si", 0.8326, 0.6694, 0.0005], ["Si", 0.8347, 0.1693, 0.0001], ["C", 0.171, 0.6656, 0.0148], ["C", 0.3272, 0.995, 0.0151], ["C", 0.1605, 0.1639, 0.0127], ["C", 0.331, 0.4959, 0.0115], ["C", 0.5032, 0.837, 0.0116], ["C", 0.4961, 0.3301, 0.0143], ["C", 0.6638, 0.6652, 0.014], ["C", 0.8314, 0.0001, 0.0134], ["C", 0.6659, 0.1695, 0.0119], ["C", 0.8317, 0.501, 0.0128], ["C", 0.9997, 0.8318, 0.0145], ["C", 0.9981, 0.3354, 0.0142], ["Si", 0.168, 0.6666, 0.0549], ["Si", 0.332, 0.9986, 0.0552], ["Si", 0.1651, 0.1661, 0.0542], ["Si", 0.3326, 0.4991, 0.0537], ["Si", 0.5008, 0.8341, 0.0537], ["Si", 0.4997, 0.3331, 0.0549], ["Si", 0.666, 0.6665, 0.0546], ["Si", 0.8326, 0.9997, 0.0543], ["Si", 0.6666, 0.1674, 0.0539], ["Si", 0.8328, 0.5002, 0.0543], ["Si", 0.0001, 0.8333, 0.0549], ["Si", 0.0, 0.3339, 0.0547], ["C", 0.1667, 0.5, 0.068], ["C", 0.3333, 0.8333, 0.068], ["C", 0.1667, 1.0, 0.068], ["C", 0.3333, 0.3333, 0.068], ["C", 0.5, 0.6667, 0.068], ["C", 0.5, 0.1667, 0.068], ["C", 0.6667, 0.5, 0.068], ["C", 0.8333, 0.8333, 0.068], ["C", 0.6667, 1.0, 0.068], ["C", 0.8333, 0.3333, 0.068], ["C", 0.0, 0.6667, 0.068], ["C", 0.0, 0.1667, 0.068], ["Si", 0.1667, 0.5, 0.109], ["Si", 0.3333, 0.8333, 0.109], ["Si", 0.1667, 1.0, 0.109], ["Si", 0.3333, 0.3333, 0.109], ["Si", 0.5, 0.6667, 0.109], ["Si", 0.5, 0.1667, 0.109], ["Si", 0.6667, 0.5, 0.109], ["Si", 0.8333, 0.8333, 0.109], ["Si", 0.6667, 1.0, 0.109], ["Si", 0.8333, 0.3333, 0.109], ["Si", 0.0, 0.6667, 0.109], ["Si", 0.0, 0.1667, 0.109], ["C", 0.1667, 0.6667, 0.1227], ["C", 0.3333, 0.0, 0.1227], ["C", 0.1667, 0.1667, 0.1227], ["C", 0.3333, 0.5, 0.1227], ["C", 0.5, 0.8333, 0.1227], ["C", 0.5, 0.3333, 0.1227], ["C", 0.6667, 0.6667, 0.1227], ["C", 0.8333, 0.0, 0.1227], ["C", 0.6667, 0.1667, 0.1227], ["C", 0.8333, 0.5, 0.1227], ["C", 0.0, 0.8333, 0.1227], ["C", 0.0, 0.3333, 0.1227], ["Si", 0.1667, 0.6667, 0.1635], ["Si", 0.3333, 0.0, 0.1635], ["Si", 0.1667, 0.1667, 0.1635], ["Si", 0.3333, 0.5, 0.1635], ["Si", 0.5, 0.8333, 0.1635], ["Si", 0.5, 0.3333, 0.1635], ["Si", 0.6667, 0.6667, 0.1635], ["Si", 0.8333, 0.0, 0.1635], ["Si", 0.6667, 0.1667, 0.1635], ["Si", 0.8333, 0.5, 0.1635], ["Si", 0.0, 0.8333, 0.1635], ["Si", 0.0, 0.3333, 0.1635], ["C", 1.0, 0.5, 0.177], ["C", 0.1667, 0.8333, 0.177], ["C", 0.0, 0.0, 0.177], ["C", 0.1667, 0.3333, 0.177], ["C", 0.3333, 0.6667, 0.177], ["C", 0.3333, 0.1667, 0.177], ["C", 0.5, 0.5, 0.177], ["C", 0.6667, 0.8333, 0.177], ["C", 0.5, 1.0, 0.177], ["C", 0.6667, 0.3333, 0.177], ["C", 0.8333, 0.6667, 0.177], ["C", 0.8333, 0.1667, 0.177], ["Si", 1.0, 0.5, 0.218], ["Si", 0.1667, 0.8333, 0.218], ["Si", 0.0, 0.0, 0.218], ["Si", 0.1667, 0.3333, 0.218], ["Si", 0.3333, 0.6667, 0.218], ["Si", 0.3333, 0.1667, 0.218], ["Si", 0.5, 0.5, 0.218], ["Si", 0.6667, 0.8333, 0.218], ["Si", 0.5, 1.0, 0.218], ["Si", 0.6667, 0.3333, 0.218], ["Si", 0.8333, 0.6667, 0.218], ["Si", 0.8333, 0.1667, 0.218], ["C", 0.1667, 0.6667, 0.2317], ["C", 0.3333, 0.0, 0.2317], ["C", 0.1667, 0.1667, 0.2317], ["C", 0.3333, 0.5, 0.2317], ["C", 0.5, 0.8333, 0.2317], ["C", 0.5, 0.3333, 0.2317], ["C", 0.6667, 0.6667, 0.2317], ["C", 0.8333, 0.0, 0.2317], ["C", 0.6667, 0.1667, 0.2317], ["C", 0.8333, 0.5, 0.2317], ["C", 0.0, 0.8333, 0.2317], ["C", 0.0, 0.3333, 0.2317], ["H", 0.1667, 0.6667, 0.2548], ["H", 0.3333, 0.0, 0.2548], ["H", 0.1667, 0.1667, 0.2548], ["H", 0.3333, 0.5, 0.2548], ["H", 0.5, 0.8333, 0.2548], ["H", 0.5, 0.3333, 0.2548], ["H", 0.6667, 0.6667, 0.2548], ["H", 0.8333, 0.0, 0.2548], ["H", 0.6667, 0.1667, 0.2548], ["H", 0.8333, 0.5, 0.2548], ["H", 0.0, 0.8333, 0.2548], ["H", 0.0, 0.3333, 0.2548], ["Sc", 0.1919, 0.2239, 0.8553], ["O", 0.4239, 0.6682, 0.7281], ["O", 0.4914, 0.6267, 0.7767], ["O", 0.6839, 0.9901, 0.6657], ["B", 0.2738, 0.5888, 0.6542], ["O", 0.5412, 0.0109, 0.6287], ["B", 0.5003, 0.3882, 0.6836], ["O", 0.3544, 0.3609, 0.6708], ["O", 0.1884, 0.2947, 0.8117], ["O", 0.3462, 0.3137, 0.8813], ["B", 0.931, 0.7858, 0.9072], ["Sc", 0.1356, 0.4477, 0.7957], ["B", 0.4261, 0.6954, 0.7613], ["O", 0.8102, 0.686, 0.6264], ["Sc", 0.4957, 0.6802, 0.9341], ["O", 0.8358, 0.6951, 0.9656], ["O", 0.3217, 0.654, 0.6299], ["O", 0.6944, 0.8182, 0.9628], ["B", 0.1005, 0.6632, 0.9524], ["B", 0.8256, 0.4235, 0.6438], ["O", 0.472, 0.9217, 0.9112], ["O", 0.5936, 0.1786, 0.907], ["O", 0.2044, 0.3385, 0.6301], ["O", 0.2757, 0.6397, 0.7697], ["O", 0.1528, 0.796, 0.9658], ["B", 0.3404, 0.8701, 0.8502], ["Sc", 0.324, 0.4574, 0.7092], ["O", 0.3865, 0.4962, 0.915], ["B", 0.3778, 0.0691, 0.953], ["O", 0.5012, 0.1356, 0.8062], ["B", 0.5171, 0.7745, 0.709], ["O", 0.1203, 0.6521, 0.9236], ["B", 0.6754, 0.053, 0.6409], ["O", 0.8325, 0.8212, 0.8456], ["O", 0.8274, 0.1552, 0.8783], ["B", 0.1425, 0.7492, 0.818], ["O", 0.5216, 0.8571, 0.7657], ["O", 0.6125, 0.91, 0.719], ["O", 0.5611, 0.3682, 0.8252], ["O", 0.8572, 0.1852, 0.9646], ["O", 0.5189, 0.49, 0.964], ["B", 0.6319, 0.4275, 0.8505], ["O", 0.6442, 0.3534, 0.9638], ["O", 0.6204, 0.4824, 0.667], ["O", 0.097, 0.6635, 0.7932], ["O", 0.9815, 0.2522, 0.9203], ["O", 0.5204, 0.4906, 0.6243], ["B", 0.6405, 0.1868, 0.7333], ["O", 0.7746, 0.8199, 0.6672], ["B", 0.616, 0.4577, 0.6385], ["B", 0.9565, 0.2492, 0.8921], ["B", 0.2091, 0.7243, 0.7727], ["N", 0.4743, 0.8821, 0.8589], ["O", 0.6745, 0.6601, 0.8097], ["B", 0.8204, 0.8555, 0.7289], ["O", 0.7148, 0.5737, 0.8543], ["O", 0.6943, 0.1399, 0.7581], ["B", 0.1047, 0.842, 0.8628], ["N", 0.4935, 0.144, 0.7364], ["B", 0.2543, 0.2251, 0.8011], ["O", 0.3547, 0.0504, 0.9243], ["O", 0.8318, 0.4127, 0.6727], ["B", 0.7658, 0.384, 0.6991], ["O", 0.1613, 0.5149, 0.8365], ["B", 0.0397, 0.8804, 0.6461], ["B", 0.8229, 0.0776, 0.8545], ["B", 0.4194, 0.3994, 0.9049], ["O", 0.5277, 0.7654, 0.8193], ["O", 0.3235, 0.1445, 0.967], ["B", 0.8407, 0.8257, 0.9551], ["N", 0.6884, 0.382, 0.6279], ["B", 0.51, 0.863, 0.8888], ["O", 0.2541, 0.8508, 0.7603], ["B", 0.5673, 0.4061, 0.9488], ["B", 0.6598, 0.8535, 0.6686], ["B", 0.7411, 0.6834, 0.8359], ["B", 0.0992, 0.474, 0.8622], ["B", 0.8857, 0.8346, 0.6905], ["O", 0.2656, 0.1879, 0.7737], ["N", 0.7785, 0.7211, 0.7148], ["O", 0.3091, 0.2182, 0.7235], ["O", 0.3314, 0.2043, 0.6302], ["B", 0.5722, 0.8775, 0.838], ["O", 0.8031, 0.1535, 0.6279], ["O", 0.0734, 0.3386, 0.8736], ["O", 0.682, 0.8239, 0.6251], ["O", 0.7497, 0.4822, 0.7152], ["B", 0.4675, 0.2253, 0.8185], ["O", 0.7126, 0.9926, 0.8369], ["B", 0.6886, 0.5682, 0.7136], ["O", 0.9216, 0.9555, 0.7105], ["O", 0.2309, 0.5353, 0.6787], ["B", 0.5867, 0.3003, 0.8998], ["O", 0.0497, 0.7529, 0.837], ["O", 0.2923, 0.834, 0.8215], ["O", 0.9614, 0.96, 0.9651], ["O", 0.0002, 0.8346, 0.6742], ["O", 0.1374, 0.85, 0.6311], ["O", 0.468, 0.0246, 0.9657], ["O", 0.6265, 0.3383, 0.8718], ["O", 0.5302, 0.4873, 0.7106], ["B", 0.6425, 0.898, 0.7477], ["Sc", 0.4444, 0.0096, 0.7719], ["B", 0.2608, 0.2529, 0.7482], ["O", 0.02, 0.5317, 0.9661], ["B", 0.4283, 0.1988, 0.7172], ["N", 0.9341, 0.3179, 0.7846], ["O", 0.3165, 0.182, 0.823], ["O", 0.2246, 0.3576, 0.746], ["O", 0.7605, 0.887, 0.7535], ["O", 0.4915, 0.2553, 0.691], ["B", 0.4746, 0.049, 0.9132], ["B", 0.2995, 0.3021, 0.6435], ["B", 0.568, 0.688, 0.8015], ["O", 0.119, 0.306, 0.9636], ["O", 0.8532, 0.8202, 0.9222], ["O", 0.5288, 0.7449, 0.6807], ["O", 0.2522, 0.8866, 0.8692], ["O", 0.9569, 0.4793, 0.629], ["N", 0.5358, 0.3778, 0.9183], ["N", 0.965, 0.9471, 0.6304], ["B", 0.8169, 0.2307, 0.7717], ["O", 0.9541, 0.0781, 0.8488], ["O", 0.5673, 0.781, 0.8958], ["B", 0.8106, 0.8208, 0.6361], ["O", 0.3546, 0.6742, 0.9635], ["B", 0.0609, 0.6475, 0.8978], ["N", 0.0111, 0.7517, 0.8904], ["B", 0.9865, 0.2479, 0.9499], ["B", 0.9522, 0.9464, 0.8502], ["O", 0.7423, 0.2596, 0.713], ["O", 0.085, 0.9721, 0.8591], ["O", 0.0494, 0.5505, 0.8775]]}, "structure_after_r2scan": {"lattice_angstrom": [[9.228, 5.328, 0.0], [-9.228, 5.328, 0.0], [0.0, 0.0, 46.195]], "sites_fractional": [["Si", 0.9929, 0.4985, 0.5939], ["Si", 0.1616, 0.8385, 0.5956], ["Si", 0.996, 0.9938, 0.5939], ["Si", 0.1729, 0.3322, 0.595], ["Si", 0.3314, 0.6651, 0.5937], ["Si", 0.3347, 0.1731, 0.5947], ["Si", 0.5054, 0.5013, 0.59], ["Si", 0.667, 0.832, 0.5905], ["Si", 0.507, 0.0054, 0.5939], ["Si", 0.671, 0.3412, 0.5917], ["Si", 0.8318, 0.6714, 0.5917], ["Si", 0.8309, 0.1659, 0.5928], ["C", 0.1648, 0.6686, 0.5826], ["C", 0.3355, 0.003, 0.5829], ["C", 0.1649, 0.1644, 0.5807], ["C", 0.3343, 0.501, 0.5802], ["C", 0.4975, 0.8328, 0.5805], ["C", 0.4998, 0.3317, 0.5783], ["C", 0.6663, 0.6678, 0.5769], ["C", 0.8339, 0.0018, 0.579], ["C", 0.6684, 0.1714, 0.5789], ["C", 0.8358, 0.5058, 0.5781], ["C", 0.0007, 0.8337, 0.5783], ["C", 0.0035, 0.3341, 0.582], ["Si", 0.1656, 0.6673, 0.5398], ["Si", 0.3336, 0.0009, 0.5399], ["Si", 0.1658, 0.1658, 0.5394], ["Si", 0.3332, 0.5001, 0.5388], ["Si", 0.4992, 0.8329, 0.5389], ["Si", 0.4998, 0.3321, 0.5382], ["Si", 0.6669, 0.6668, 0.5374], ["Si", 0.8342, 0.0006, 0.5386], ["Si", 0.6666, 0.1676, 0.5385], ["Si", 0.8341, 0.5016, 0.5382], ["Si", 0.0003, 0.8331, 0.5384], ["Si", 0.0009, 0.333, 0.5396], ["C", 0.1667, 0.5, 0.5252], ["C", 0.3333, 0.8333, 0.5252], ["C", 0.1667, 1.0, 0.5252], ["C", 0.3333, 0.3333, 0.5252], ["C", 0.5, 0.6667, 0.5252], ["C", 0.5, 0.1667, 0.5252], ["C", 0.6667, 0.5, 0.5252], ["C", 0.8333, 0.8333, 0.5252], ["C", 0.6667, 1.0, 0.5252], ["C", 0.8333, 0.3333, 0.5252], ["C", 0.0, 0.6667, 0.5252], ["C", 0.0, 0.1667, 0.5252], ["Si", 0.1667, 0.5, 0.4842], ["Si", 0.3333, 0.8333, 0.4842], ["Si", 0.1667, 1.0, 0.4842], ["Si", 0.3333, 0.3333, 0.4842], ["Si", 0.5, 0.6667, 0.4842], ["Si", 0.5, 0.1667, 0.4842], ["Si", 0.6667, 0.5, 0.4842], ["Si", 0.8333, 0.8333, 0.4842], ["Si", 0.6667, 1.0, 0.4842], ["Si", 0.8333, 0.3333, 0.4842], ["Si", 0.0, 0.6667, 0.4842], ["Si", 0.0, 0.1667, 0.4842], ["C", 0.1667, 0.6667, 0.4706], ["C", 0.3333, 0.0, 0.4706], ["C", 0.1667, 0.1667, 0.4706], ["C", 0.3333, 0.5, 0.4706], ["C", 0.5, 0.8333, 0.4706], ["C", 0.5, 0.3333, 0.4706], ["C", 0.6667, 0.6667, 0.4706], ["C", 0.8333, 0.0, 0.4706], ["C", 0.6667, 0.1667, 0.4706], ["C", 0.8333, 0.5, 0.4706], ["C", 0.0, 0.8333, 0.4706], ["C", 0.0, 0.3333, 0.4706], ["Si", 0.1667, 0.6667, 0.4297], ["Si", 0.3333, 0.0, 0.4297], ["Si", 0.1667, 0.1667, 0.4297], ["Si", 0.3333, 0.5, 0.4297], ["Si", 0.5, 0.8333, 0.4297], ["Si", 0.5, 0.3333, 0.4297], ["Si", 0.6667, 0.6667, 0.4297], ["Si", 0.8333, 0.0, 0.4297], ["Si", 0.6667, 0.1667, 0.4297], ["Si", 0.8333, 0.5, 0.4297], ["Si", 0.0, 0.8333, 0.4297], ["Si", 0.0, 0.3333, 0.4297], ["C", 1.0, 0.5, 0.4162], ["C", 0.1667, 0.8333, 0.4162], ["C", 0.0, 0.0, 0.4162], ["C", 0.1667, 0.3333, 0.4162], ["C", 0.3333, 0.6667, 0.4162], ["C", 0.3333, 0.1667, 0.4162], ["C", 0.5, 0.5, 0.4162], ["C", 0.6667, 0.8333, 0.4162], ["C", 0.5, 1.0, 0.4162], ["C", 0.6667, 0.3333, 0.4162], ["C", 0.8333, 0.6667, 0.4162], ["C", 0.8333, 0.1667, 0.4162], ["Si", 1.0, 0.5, 0.3752], ["Si", 0.1667, 0.8333, 0.3752], ["Si", 0.0, 0.0, 0.3752], ["Si", 0.1667, 0.3333, 0.3752], ["Si", 0.3333, 0.6667, 0.3752], ["Si", 0.3333, 0.1667, 0.3752], ["Si", 0.5, 0.5, 0.3752], ["Si", 0.6667, 0.8333, 0.3752], ["Si", 0.5, 1.0, 0.3752], ["Si", 0.6667, 0.3333, 0.3752], ["Si", 0.8333, 0.6667, 0.3752], ["Si", 0.8333, 0.1667, 0.3752], ["C", 0.1667, 0.6667, 0.3616], ["C", 0.3333, 0.0, 0.3616], ["C", 0.1667, 0.1667, 0.3616], ["C", 0.3333, 0.5, 0.3616], ["C", 0.5, 0.8333, 0.3616], ["C", 0.5, 0.3333, 0.3616], ["C", 0.6667, 0.6667, 0.3616], ["C", 0.8333, 0.0, 0.3616], ["C", 0.6667, 0.1667, 0.3616], ["C", 0.8333, 0.5, 0.3616], ["C", 0.0, 0.8333, 0.3616], ["C", 0.0, 0.3333, 0.3616], ["H", 0.1667, 0.6667, 0.3384], ["H", 0.3333, 0.0, 0.3384], ["H", 0.1667, 0.1667, 0.3384], ["H", 0.3333, 0.5, 0.3384], ["H", 0.5, 0.8333, 0.3384], ["H", 0.5, 0.3333, 0.3384], ["H", 0.6667, 0.6667, 0.3384], ["H", 0.8333, 0.0, 0.3384], ["H", 0.6667, 0.1667, 0.3384], ["H", 0.8333, 0.5, 0.3384], ["H", 0.0, 0.8333, 0.3384], ["H", 0.0, 0.3333, 0.3384], ["Si", 0.0027, 0.5029, 0.0018], ["Si", 0.1626, 0.8232, 0.0011], ["Si", 0.9958, 0.9926, 0.9998], ["Si", 0.1595, 0.3288, 0.9994], ["Si", 0.3379, 0.666, 0.9983], ["Si", 0.3287, 0.1608, 0.0024], ["Si", 0.5013, 0.4953, 0.0006], ["Si", 0.6714, 0.8315, 0.9986], ["Si", 0.4942, 0.0028, 0.9992], ["Si", 0.664, 0.336, 0.9998], ["Si", 0.8333, 0.6678, 0.0009], ["Si", 0.8366, 0.169, 0.9998], ["C", 0.1716, 0.6644, 0.0148], ["C", 0.3276, 0.9935, 0.0148], ["C", 0.1619, 0.1633, 0.0129], ["C", 0.3322, 0.4955, 0.0119], ["C", 0.504, 0.8368, 0.0112], ["C", 0.4969, 0.3291, 0.0147], ["C", 0.6646, 0.6645, 0.0141], ["C", 0.8327, 0.9998, 0.0131], ["C", 0.6667, 0.1679, 0.0116], ["C", 0.8326, 0.5001, 0.0133], ["C", 0.0008, 0.8311, 0.0146], ["C", 0.9989, 0.3344, 0.0144], ["Si", 0.1683, 0.6665, 0.0548], ["Si", 0.3318, 0.998, 0.0549], ["Si", 0.1652, 0.1658, 0.0543], ["Si", 0.3327, 0.4989, 0.0538], ["Si", 0.5012, 0.8343, 0.0535], ["Si", 0.4996, 0.3328, 0.0549], ["Si", 0.6661, 0.6665, 0.0546], ["Si", 0.8327, 0.9997, 0.0542], ["Si", 0.6667, 0.1668, 0.0537], ["Si", 0.8329, 0.5001, 0.0544], ["Si", 0.0005, 0.8332, 0.0548], ["Si", 1.0, 0.3337, 0.0547], ["C", 0.1667, 0.5, 0.068], ["C", 0.3333, 0.8333, 0.068], ["C", 0.1667, 1.0, 0.068], ["C", 0.3333, 0.3333, 0.068], ["C", 0.5, 0.6667, 0.068], ["C", 0.5, 0.1667, 0.068], ["C", 0.6667, 0.5, 0.068], ["C", 0.8333, 0.8333, 0.068], ["C", 0.6667, 1.0, 0.068], ["C", 0.8333, 0.3333, 0.068], ["C", 0.0, 0.6667, 0.068], ["C", 0.0, 0.1667, 0.068], ["Si", 0.1667, 0.5, 0.109], ["Si", 0.3333, 0.8333, 0.109], ["Si", 0.1667, 1.0, 0.109], ["Si", 0.3333, 0.3333, 0.109], ["Si", 0.5, 0.6667, 0.109], ["Si", 0.5, 0.1667, 0.109], ["Si", 0.6667, 0.5, 0.109], ["Si", 0.8333, 0.8333, 0.109], ["Si", 0.6667, 1.0, 0.109], ["Si", 0.8333, 0.3333, 0.109], ["Si", 0.0, 0.6667, 0.109], ["Si", 0.0, 0.1667, 0.109], ["C", 0.1667, 0.6667, 0.1227], ["C", 0.3333, 0.0, 0.1227], ["C", 0.1667, 0.1667, 0.1227], ["C", 0.3333, 0.5, 0.1227], ["C", 0.5, 0.8333, 0.1227], ["C", 0.5, 0.3333, 0.1227], ["C", 0.6667, 0.6667, 0.1227], ["C", 0.8333, 0.0, 0.1227], ["C", 0.6667, 0.1667, 0.1227], ["C", 0.8333, 0.5, 0.1227], ["C", 0.0, 0.8333, 0.1227], ["C", 0.0, 0.3333, 0.1227], ["Si", 0.1667, 0.6667, 0.1635], ["Si", 0.3333, 0.0, 0.1635], ["Si", 0.1667, 0.1667, 0.1635], ["Si", 0.3333, 0.5, 0.1635], ["Si", 0.5, 0.8333, 0.1635], ["Si", 0.5, 0.3333, 0.1635], ["Si", 0.6667, 0.6667, 0.1635], ["Si", 0.8333, 0.0, 0.1635], ["Si", 0.6667, 0.1667, 0.1635], ["Si", 0.8333, 0.5, 0.1635], ["Si", 0.0, 0.8333, 0.1635], ["Si", 0.0, 0.3333, 0.1635], ["C", 1.0, 0.5, 0.177], ["C", 0.1667, 0.8333, 0.177], ["C", 0.0, 0.0, 0.177], ["C", 0.1667, 0.3333, 0.177], ["C", 0.3333, 0.6667, 0.177], ["C", 0.3333, 0.1667, 0.177], ["C", 0.5, 0.5, 0.177], ["C", 0.6667, 0.8333, 0.177], ["C", 0.5, 1.0, 0.177], ["C", 0.6667, 0.3333, 0.177], ["C", 0.8333, 0.6667, 0.177], ["C", 0.8333, 0.1667, 0.177], ["Si", 1.0, 0.5, 0.218], ["Si", 0.1667, 0.8333, 0.218], ["Si", 0.0, 0.0, 0.218], ["Si", 0.1667, 0.3333, 0.218], ["Si", 0.3333, 0.6667, 0.218], ["Si", 0.3333, 0.1667, 0.218], ["Si", 0.5, 0.5, 0.218], ["Si", 0.6667, 0.8333, 0.218], ["Si", 0.5, 1.0, 0.218], ["Si", 0.6667, 0.3333, 0.218], ["Si", 0.8333, 0.6667, 0.218], ["Si", 0.8333, 0.1667, 0.218], ["C", 0.1667, 0.6667, 0.2317], ["C", 0.3333, 0.0, 0.2317], ["C", 0.1667, 0.1667, 0.2317], ["C", 0.3333, 0.5, 0.2317], ["C", 0.5, 0.8333, 0.2317], ["C", 0.5, 0.3333, 0.2317], ["C", 0.6667, 0.6667, 0.2317], ["C", 0.8333, 0.0, 0.2317], ["C", 0.6667, 0.1667, 0.2317], ["C", 0.8333, 0.5, 0.2317], ["C", 0.0, 0.8333, 0.2317], ["C", 0.0, 0.3333, 0.2317], ["H", 0.1667, 0.6667, 0.2548], ["H", 0.3333, 0.0, 0.2548], ["H", 0.1667, 0.1667, 0.2548], ["H", 0.3333, 0.5, 0.2548], ["H", 0.5, 0.8333, 0.2548], ["H", 0.5, 0.3333, 0.2548], ["H", 0.6667, 0.6667, 0.2548], ["H", 0.8333, 0.0, 0.2548], ["H", 0.6667, 0.1667, 0.2548], ["H", 0.8333, 0.5, 0.2548], ["H", 0.0, 0.8333, 0.2548], ["H", 0.0, 0.3333, 0.2548], ["Sc", 0.195, 0.2172, 0.8568], ["O", 0.4364, 0.6682, 0.7292], ["O", 0.4921, 0.6238, 0.7787], ["O", 0.6834, 0.9922, 0.6662], ["B", 0.2836, 0.588, 0.6551], ["O", 0.5425, 0.0119, 0.6288], ["B", 0.5144, 0.394, 0.6839], ["O", 0.364, 0.3584, 0.6715], ["O", 0.2038, 0.2744, 0.8129], ["O", 0.3397, 0.2961, 0.8844], ["B", 0.9502, 0.7876, 0.9071], ["Sc", 0.1714, 0.4347, 0.7927], ["B", 0.4354, 0.6985, 0.7622], ["O", 0.812, 0.6878, 0.6267], ["Sc", 0.5005, 0.6771, 0.9351], ["O", 0.838, 0.6925, 0.9659], ["O", 0.3238, 0.6537, 0.6306], ["O", 0.6983, 0.8164, 0.9625], ["B", 0.098, 0.6555, 0.9523], ["B", 0.8291, 0.4241, 0.6437], ["O", 0.4411, 0.9069, 0.9093], ["O", 0.5401, 0.1546, 0.8951], ["O", 0.212, 0.3402, 0.6306], ["O", 0.2843, 0.6443, 0.7696], ["O", 0.1506, 0.7894, 0.9654], ["B", 0.3513, 0.8719, 0.8488], ["Sc", 0.3366, 0.4542, 0.7109], ["O", 0.3963, 0.4976, 0.9141], ["B", 0.3729, 0.065, 0.9528], ["O", 0.5206, 0.1251, 0.8095], ["B", 0.5275, 0.7751, 0.7098], ["O", 0.1149, 0.6386, 0.9236], ["B", 0.6764, 0.0536, 0.641], ["O", 0.8382, 0.8267, 0.8402], ["O", 0.8418, 0.1851, 0.8787], ["B", 0.1525, 0.7538, 0.8162], ["O", 0.5339, 0.8583, 0.7663], ["O", 0.624, 0.9104, 0.7197], ["O", 0.6177, 0.3446, 0.8362], ["O", 0.8631, 0.1882, 0.9643], ["O", 0.5198, 0.4889, 0.9646], ["B", 0.6936, 0.44, 0.8574], ["O", 0.6484, 0.3539, 0.9647], ["O", 0.6312, 0.4908, 0.667], ["O", 0.1042, 0.6795, 0.7907], ["O", 0.9962, 0.2746, 0.9207], ["O", 0.5238, 0.4913, 0.6247], ["B", 0.6668, 0.1965, 0.7347], ["O", 0.7829, 0.8289, 0.6676], ["B", 0.6234, 0.4629, 0.6386], ["B", 0.9738, 0.2718, 0.8924], ["B", 0.2204, 0.7324, 0.7715], ["N", 0.4791, 0.8752, 0.8588], ["O", 0.6601, 0.6307, 0.8127], ["B", 0.8333, 0.8631, 0.7292], ["O", 0.7706, 0.5867, 0.8527], ["O", 0.7175, 0.1424, 0.7587], ["B", 0.1183, 0.8498, 0.8611], ["N", 0.5203, 0.1552, 0.7376], ["B", 0.2993, 0.2327, 0.8048], ["O", 0.3325, 0.0384, 0.9248], ["O", 0.8372, 0.4131, 0.6726], ["B", 0.7821, 0.3922, 0.6998], ["O", 0.1867, 0.5088, 0.8334], ["B", 0.0453, 0.8846, 0.6458], ["B", 0.8297, 0.0913, 0.8575], ["B", 0.4152, 0.3871, 0.907], ["O", 0.56, 0.7833, 0.819], ["O", 0.3245, 0.1444, 0.9673], ["B", 0.8472, 0.8234, 0.9551], ["N", 0.6919, 0.3834, 0.6282], ["B", 0.5062, 0.8618, 0.8893], ["O", 0.2768, 0.8615, 0.7593], ["B", 0.5655, 0.4006, 0.9501], ["B", 0.6653, 0.8578, 0.6692], ["B", 0.7584, 0.6794, 0.8348], ["B", 0.1313, 0.4872, 0.8598], ["B", 0.8955, 0.8433, 0.6907], ["O", 0.329, 0.2113, 0.7772], ["N", 0.7912, 0.7293, 0.7151], ["O", 0.338, 0.2332, 0.7263], ["O", 0.3358, 0.2036, 0.6302], ["B", 0.5877, 0.8864, 0.8388], ["O", 0.8045, 0.1532, 0.628], ["O", 0.0921, 0.3517, 0.8735], ["O", 0.686, 0.8275, 0.6254], ["O", 0.7654, 0.4923, 0.7149], ["B", 0.5072, 0.2216, 0.8249], ["O", 0.7207, 0.0118, 0.8395], ["B", 0.7032, 0.577, 0.7134], ["O", 0.9327, 0.9647, 0.7106], ["O", 0.2468, 0.5345, 0.6798], ["B", 0.5846, 0.2961, 0.901], ["O", 0.0632, 0.7611, 0.8357], ["O", 0.3025, 0.8278, 0.8205], ["O", 0.965, 0.9583, 0.965], ["O", 0.0085, 0.8418, 0.674], ["O", 0.1424, 0.8539, 0.6308], ["O", 0.4668, 0.0237, 0.9647], ["O", 0.6999, 0.3982, 0.8849], ["O", 0.5437, 0.4946, 0.7107], ["B", 0.6556, 0.901, 0.7485], ["Sc", 0.4636, 0.0166, 0.7728], ["B", 0.3031, 0.2678, 0.7526], ["O", 0.0177, 0.5256, 0.9665], ["B", 0.4553, 0.2109, 0.7186], ["N", 0.9664, 0.3139, 0.7832], ["O", 0.3655, 0.2075, 0.828], ["O", 0.2571, 0.3663, 0.7518], ["O", 0.7747, 0.8918, 0.7543], ["O", 0.5124, 0.2648, 0.6921], ["B", 0.4332, 0.0293, 0.908], ["B", 0.3072, 0.3027, 0.6439], ["B", 0.5742, 0.6841, 0.8031], ["O", 0.1247, 0.3097, 0.9642], ["O", 0.8657, 0.8136, 0.9219], ["O", 0.5362, 0.747, 0.6814], ["O", 0.27, 0.907, 0.8663], ["O", 0.9598, 0.4799, 0.6289], ["N", 0.5231, 0.3584, 0.9212], ["N", 0.9692, 0.9488, 0.6301], ["B", 0.8461, 0.229, 0.7711], ["O", 0.9528, 0.0748, 0.8551], ["O", 0.5783, 0.7976, 0.899], ["B", 0.8148, 0.8247, 0.6364], ["O", 0.3563, 0.6702, 0.9636], ["B", 0.0837, 0.656, 0.8964], ["N", 0.0337, 0.7599, 0.8896], ["B", 0.9942, 0.2577, 0.9501], ["B", 0.9529, 0.9456, 0.8502], ["O", 0.7698, 0.2754, 0.715], ["O", 0.0887, 0.9729, 0.8579], ["O", 0.1043, 0.5841, 0.8742]]}, "definitions": "The barrier for holes is the channel's valence edge less the insulator's, and that for electrons is the insulator's conduction edge less the channel's. By our own rule, the glass's valence edge passes over one filled level for every 20 anions, which in oxides usually puts it 0.2 to 0.7 eV under the highest, and with nitrogen can put it further. Its conduction edge passes over up to as many empty levels that are spread over fewer than ten atoms.", "run_times": ["r²SCAN and HSE06 on the channel's crystal (8 atoms): 8 s on 16 vCPUs (Intel Xeon).", "melt, quench and vibrations of the glass with PET-MAD, 6 runs (131 atoms): 1,774 to 3,692 s each on 4 vCPUs (AMD EPYC, Intel Xeon).", "r²SCAN relaxation of the glass in the DFT code, 6 runs (131 atoms): 337 to 833 s each on 16 vCPUs (AMD EPYC, Intel Xeon).", "levels of the glass in the DFT code, once with HSE06 and twice with dielectric-dependent PBE0, 6 runs (131 atoms): 321 to 393 s each on 16 vCPUs (AMD EPYC, Intel Xeon).", "melt and quench of the insulator on the channel with PET-MAD, 10 runs (301 atoms): 750 to 4,580 s each on 16 vCPUs (AMD EPYC, Intel Xeon).", "r²SCAN relaxation of the stack in the DFT code, 10 runs (397 atoms): 184 to 503 s each on 16 vCPUs (AMD EPYC, Intel Xeon)."]}